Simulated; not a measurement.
{"formula": "WMoSe2S2", "space_group": "P-6m2", "property": "point defect", "of": {"defect": "Se vacancy"}, "method": {"name": "DD-RSH-CAM supercell at one k-point, with the atoms held where r²SCAN+rVV10 left them after a search in PBEsol, and corrected for its size", "program": "VASP 6.6.1, with our DFT code for the band gap and the permittivities, and pydefect 0.10.1 for the correction", "known_error": "Seven anion vacancies' levels were 0.2 eV from measured ones on average."}, "notes": ["Charges from +2 to −2 were calculated, in a supercell of 54 atoms whose images lie 9.7 Å apart. There, at one mean-value k-point, away from Γ, VASP relaxed nine defect structures with PBEsol, and then, with r²SCAN+rVV10, the best at each charge that the defect held. A relaxation stops, often at its first step in the second functional, once it is predicted to gain under 4 meV more in the first or 8 meV in the second, and that gain is counted. One that runs out of steps may have up to 50 meV left. The size correction (after Kumagai and Oba) uses a static permittivity of 6.1 to 14.9 by axis."], "caution": "Some of these results are doubtful; see the notes after them.", "structure": {"cell": {"a": 3.232, "c": 12.814}, "sites": [["W", "1a", 0, 0, 0], ["Mo", "1d", "1/3", "2/3", 0.5], ["Se", "2g", 0, 0, 0.3687], ["S", "2h", "1/3", "2/3", 0.1204]], "relaxed_in": "r²SCAN+rVV10", "starting_structure": "a calculated one from the Alexandria database"}, "values": {"host_band_gap_eV": 1.31, "stable_charges": [0, -1], "transition_levels": [{"charges": "0/-1", "above_valence_band_eV": 1.22, "below_conduction_band_eV": 0.09}]}, "ground_state": {"method": "r²SCAN+rVV10", "program": "our DFT code", "energy_above_hull_meV_per_atom": 13, "magnetic_order": "none"}, "notes_on_the_results": {"notes": ["VASP then ran DD-RSH-CAM on two of the defect's structures and on the perfect cell, with the atoms held. Those are the states that were stable in r²SCAN or might become so, and the hybrid hasn't tested any other charge. The valence-band top is the perfect cell's highest level, moved by r²SCAN's step from its k-point to the true top, and the gap of 1.3 eV is DD-RSH-CAM's by our DFT code. These values leave out spin–orbit coupling, which narrows the ground state's gap by 0.04 eV. DD-RSH-CAM's share of exact exchange falls from 100% at short range to 8% at long range, which is the inverse of the crystal's electronic permittivity, and is half way between at 0.4 Å. Where a band edge is made of d levels whose shell isn't full, DD-RSH-CAM's gap can be far too wide: by 1 to 3 eV in the monoxides from MnO to NiO (Liu et al., 2020, J. Phys.: Condens. Matter 32, 015502). In our tests it is 0.7 eV too wide in TiO₂, whose shell is empty, and in LiCoO₂, whose cobalt has no moment, it is 6.5 eV where HSE06 gives 4.2.", "As the Fermi level rises through the gap, the defect's charge goes from 0 to −1. (0/−1) lies 1.22 eV above the valence-band top and 0.09 eV below the conduction-band bottom. No positive state was found to be stable in the gap.", "Counting from the valence-band top, the study from r²SCAN+rVV10's energies, in HSE06's gap of 1.3 eV, has (0/−1) at 1.24 eV. That puts (0/−1) 0.02 eV below HSE06's conduction-band bottom.", "At a charge of 0, its 3 nearest Mo (at first 2.51 Å away) move about 0.05 Å inwards. At a charge of −1, with one unpaired electron and 68% of the atoms' spin on two Mo, its 3 nearest Mo (at first 2.51 Å away) move by under 0.05 Å on average.", "The level (0/−1) lies so near the conduction-band bottom that the charge −1 may not be stable.", "The remaining notes are on the crystal's structure and ground state.", "At its size, the gap in r²SCAN+rVV10 is typically 20 to 40% too narrow, by our tests, and can be under half the real one."]}, "run_times": {"this_property": ["Our DFT code, r²SCAN DFPT permittivity and Born charges with their ground state (6 atoms, 300 k-points, further k-points of its own for the field's response): 25 s on 16 vCPUs (Intel Xeon).", "Our DFT code, RPA@r²SCAN dielectric matrix at one q-point with its ground state (6 atoms, 9 k-points, 1,041 empty bands, 150 eV screening cutoff): 23 s on 16 vCPUs (Intel Xeon).", "Our DFT code, DD-RSH-CAM single point, 2 runs (6 atoms, 243 k-points): 37 to 69 s each on 16 vCPUs (Intel Xeon).", "Our DFT code, DD-RSH-CAM's screened stand-in single point with band energies (6 atoms, 243 k-points, bands at 2 k-points): 50 s on 16 vCPUs (AMD EPYC).", "Our DFT code, r²SCAN single point, 2 runs (6 atoms): 3 s (98 k-points) and 6 s (432 k-points) on 4 vCPUs (AMD EPYC).", "Our DFT code, r²SCAN single point with band energies, 3 runs (6 atoms): from 6 s (300 k-points, bands at 12 k-points) to 20 s (300 k-points, bands at 124 k-points) on 4 vCPUs, summing to 35 s.", "Our DFT code, HSE06 single point with band energies (6 atoms, 243 k-points, bands at 2 k-points): 54 s on 16 vCPUs (Intel Xeon).", "Our DFT code, HSE06 single point (6 atoms, 243 k-points): 59 s on 16 vCPUs (AMD EPYC).", "Our DFT code, r²SCAN DFPT Γ-point phonons, permittivity and Born charges with their ground state (6 atoms, 300 k-points, further k-points of its own for the field's response): 19 s on 16 vCPUs (AMD EPYC).", "pydefect, finite-size charge corrections, 10 runs: 2 to 3 s each on 4 vCPUs (AMD EPYC), summing to 23 s.", "Its runs, timed or not, include those on the perfect crystal, and the semilocal search for the defect's structures."]}}